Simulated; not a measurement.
{"material": "amorphous In₅₇Al₃₅Zn₈ oxide", "family": "amorphous oxide semiconductors", "design": {"base": "In", "second": "Zn", "second_percent": 8, "third": "Al", "third_percent": 35, "fourth": null, "fourth_percent": 0}, "nominal_atomic_percent": {"Al": 14.23, "In": 23.17, "O": 59.35, "Zn": 3.25}, "method": "One cell of this glass, which learned potentials quenched from the melt and DFT then relaxed. One cell's values scatter about the glass's. Springs kept the hot anions from pairing. So fast a quench leaves more disorder than a real glass has, and the composition may really crystallise or unmix. VASP then calculated the cells in r²SCAN+rVV10 at one k-point, without spin. A cell counts as relaxed if no force is over 0.15 eV/Å. A learned potential proposes how the ions follow a strain or a field, and directions in which it slides are pinned. That can leave one cell's modulus a fifth too high. The moduli are Voigt's averages, an upper bound. Neighbours are counted within 1.32 times the cation's usual distance to its three nearest anions, and their means are over the cations. The mean bond length averages each kind of bond's median. The formation energy is from the elements' crystals and molecules, whose runs had their own cutoff and k-meshes, with no correction. The electrons' responses are plain r²SCAN's. The spectrum is of independent electrons on a finer mesh, with the empty bands raised by HSE06's shift. Tauc's line is fitted where α is 30,000 to 200,000 per cm, and no gap is given where it ends well below the cells' lowest transitions. The index is at 633 nm, from ε∞ in a finite field, with that spectrum's dispersion.", "check_against_measurements": {"summary": "Against measurements on dense films and bulk glasses of oxides and oxynitrides, this method's mean error, and its root-mean-square error in a change, were: density 1% low and 5% (45 cases); Young's modulus 18% low and 21% (29 cases); index 1% high and 3% (34 cases); dielectric constant κ 3% low and 37% (76 cases); Tauc gap 13% low and 23% (31 cases, and 1 with no value). Over amorphous materials of all sorts, they were 1% high and 2% for 50 bond lengths, and 1% high and 13% for 53 coordination numbers. No formation energy or thermal conductivity was compared.", "properties": {"density": {"bar": "met", "least_change_taken_as_resolved": "12%"}, "Young's modulus": {"bar": "missed, with an error in a change of 21% (23% among films), against a bar of 11% and 64% for predicting no change", "least_change_taken_as_resolved": "26%"}, "refractive index": {"bar": "missed, with an error in a change of 4.1% among films, against a bar of 3.5% and 19% for predicting no change", "least_change_taken_as_resolved": "7%"}, "dielectric constant κ": {"bar": "missed, with an error in a change of 37% (45% among films), against a bar of 15% and 90% for predicting no change", "least_change_taken_as_resolved": "57%"}, "mean bond length": {"bar": "missed, with an error in a change of 2.7% among films, against a bar of 2% and 22% for predicting no change", "least_change_taken_as_resolved": "4%"}, "mean coordination number": {"bar": "missed, with an error in a change of 13% (15% among films), against a bar of 10% and 69% for predicting no change", "least_change_taken_as_resolved": "17%"}}}, "atoms_in_the_cell": {"Al": 14, "In": 24, "O": 61, "Zn": 4}, "density_g_per_cm3": 5.828, "youngs_modulus_gpa": 129.338, "mean_coordination": 5.19, "mean_bond_length_angstrom": 2.045, "formation_energy_ev_per_atom": -2.262, "static_dielectric_constant": 14.018, "refractive_index": 1.971, "bulk_modulus_gpa": 123.648, "shear_modulus_gpa": 48.782, "electronic_dielectric_constant": 3.733, "hse06_gap_between_levels_at_gamma_ev": 2.917, "failures": [], "structure_from_the_learned_potential": {"cubic_cell_side_angstrom": 10.778, "positions_angstrom": {"Al": [[10.229, 8.221, 8.975], [6.808, 0.277, 7.157], [3.171, 5.841, 5.548], [7.587, 3.15, 6.494], [7.031, 8.748, 4.895], [5.458, 5.369, 1.23], [2.395, 7.153, 8.296], [4.731, 0.373, 4.514], [9.566, 7.471, 5.989], [6.367, 6.003, 5.758], [7.181, 10.572, 2.634], [6.995, 0.352, 10.217], [2.334, 4.347, 9.026], [1.516, 8.543, 1.663]], "In": [[9.756, 0.453, 6.073], [8.287, 5.695, 3.411], [9.911, 2.781, 3.137], [5.35, 4.987, 8.611], [1.693, 2.562, 0.99], [4.451, 2.912, 6.522], [7.674, 7.902, 1.14], [7.566, 3.303, 0.286], [2.006, 8.665, 5.019], [1.754, 1.231, 4.328], [1.3, 10.251, 9.598], [9.744, 0.172, 0.856], [6.37, 3.056, 3.528], [8.823, 5.497, 8.351], [10.453, 5.673, 0.398], [9.863, 9.384, 3.621], [7.23, 8.425, 8.386], [0.081, 4.118, 6.188], [4.187, 9.749, 7.426], [0.983, 5.735, 3.481], [4.602, 8.542, 10.625], [10.01, 2.362, 9.08], [4.576, 7.615, 3.054], [4.302, 1.375, 9.413]], "O": [[1.39, 5.955, 9.588], [9.183, 6.617, 1.797], [0.511, 1.339, 10.527], [1.809, 4.748, 5.247], [3.648, 10.023, 5.462], [8.924, 0.569, 2.896], [3.846, 8.176, 8.702], [2.582, 7.257, 6.465], [5.133, 9.196, 1.818], [7.207, 4.345, 5.115], [2.631, 2.11, 5.932], [7.643, 10.589, 8.629], [0.051, 7.615, 4.627], [8.011, 6.942, 5.2], [2.744, 0.288, 8.417], [3.412, 5.618, 8.328], [0.029, 9.407, 1.843], [5.076, 3.901, 2.114], [4.736, 5.103, 5.939], [10.0, 4.732, 4.177], [0.976, 3.475, 8.19], [0.644, 10.318, 4.952], [10.177, 6.01, 6.853], [2.465, 9.23, 0.34], [8.095, 3.67, 2.354], [9.257, 4.19, 10.05], [7.831, 1.399, 6.249], [1.223, 6.803, 1.607], [6.34, 1.334, 2.331], [10.74, 0.816, 7.833], [6.467, 6.342, 2.322], [5.673, 7.455, 4.862], [9.398, 6.905, 9.811], [10.558, 2.22, 5.129], [2.721, 4.012, 10.752], [7.628, 10.121, 0.831], [3.341, 1.253, 0.572], [5.183, 0.88, 7.401], [6.383, 9.33, 6.681], [6.065, 1.944, 10.445], [9.146, 8.218, 7.594], [1.103, 8.395, 8.43], [3.054, 6.466, 3.89], [6.842, 6.217, 7.574], [3.695, 3.157, 8.489], [6.285, 3.422, 7.599], [6.557, 7.723, 10.176], [2.589, 8.91, 3.005], [0.435, 4.204, 1.795], [7.82, 8.817, 3.085], [9.056, 3.564, 7.373], [6.215, 10.248, 4.213], [10.144, 9.605, 10.025], [5.35, 10.326, 9.822], [6.23, 4.863, 10.502], [5.388, 1.988, 4.959], [4.214, 6.606, 0.95], [3.566, 0.888, 3.292], [8.56, 1.535, 10.465], [8.794, 9.415, 5.427], [0.765, 1.596, 2.552]], "Zn": [[4.843, 2.094, 1.388], [1.693, 1.69, 7.493], [3.531, 10.417, 1.815], [2.531, 5.864, 0.487]]}}, "structure_relaxed_by_dft": {"cubic_cell_side_angstrom": 10.759, "positions_angstrom": {"Al": [[10.207, 8.207, 8.964], [6.792, 0.272, 7.126], [3.169, 5.837, 5.547], [7.565, 3.144, 6.489], [7.014, 8.736, 4.887], [5.453, 5.359, 1.226], [2.386, 7.137, 8.284], [4.719, 0.388, 4.507], [9.546, 7.458, 5.985], [6.357, 5.999, 5.747], [7.164, 10.555, 2.625], [6.997, 0.35, 10.192], [2.324, 4.33, 9.008], [1.513, 8.525, 1.65]], "In": [[9.738, 0.445, 6.082], [8.277, 5.692, 3.412], [9.896, 2.772, 3.137], [5.338, 4.999, 8.596], [1.699, 2.557, 0.99], [4.429, 2.918, 6.504], [7.672, 7.887, 1.132], [7.549, 3.283, 0.302], [1.996, 8.649, 4.999], [1.745, 1.22, 4.312], [1.292, 10.242, 9.569], [9.741, 0.181, 0.864], [6.372, 3.054, 3.524], [8.792, 5.48, 8.348], [10.435, 5.665, 0.402], [9.839, 9.364, 3.62], [7.212, 8.413, 8.377], [0.072, 4.105, 6.182], [4.174, 9.706, 7.396], [0.984, 5.719, 3.483], [4.598, 8.53, 10.606], [9.992, 2.361, 9.068], [4.57, 7.605, 3.045], [4.303, 1.362, 9.382]], "O": [[1.392, 5.951, 9.573], [9.186, 6.619, 1.809], [0.517, 1.345, 10.505], [1.805, 4.751, 5.262], [3.63, 10.016, 5.437], [8.91, 0.575, 2.898], [3.847, 8.141, 8.691], [2.596, 7.269, 6.451], [5.128, 9.19, 1.813], [7.201, 4.341, 5.116], [2.619, 2.114, 5.902], [7.641, 10.58, 8.596], [0.043, 7.593, 4.62], [7.991, 6.934, 5.197], [2.749, 0.264, 8.391], [3.394, 5.592, 8.277], [0.036, 9.396, 1.849], [5.067, 3.892, 2.113], [4.736, 5.097, 5.917], [9.985, 4.72, 4.177], [0.957, 3.474, 8.184], [0.638, 10.295, 4.955], [10.149, 5.996, 6.853], [2.463, 9.207, 0.327], [8.093, 3.672, 2.356], [9.237, 4.182, 10.054], [7.813, 1.398, 6.225], [1.219, 6.787, 1.607], [6.351, 1.348, 2.31], [10.733, 0.81, 7.833], [6.467, 6.33, 2.312], [5.657, 7.444, 4.849], [9.366, 6.899, 9.804], [10.53, 2.209, 5.126], [2.728, 4.009, 10.735], [7.621, 10.098, 0.829], [3.327, 1.238, 0.553], [5.165, 0.87, 7.365], [6.362, 9.302, 6.664], [6.057, 1.934, 10.416], [9.128, 8.209, 7.583], [1.097, 8.379, 8.407], [3.044, 6.456, 3.883], [6.827, 6.215, 7.562], [3.65, 3.124, 8.464], [6.264, 3.421, 7.598], [6.541, 7.692, 10.16], [2.586, 8.899, 2.992], [0.443, 4.188, 1.795], [7.799, 8.799, 3.081], [9.032, 3.55, 7.372], [6.2, 10.24, 4.203], [10.126, 9.58, 10.026], [5.359, 10.294, 9.786], [6.22, 4.844, 10.482], [5.38, 2.0, 4.947], [4.216, 6.602, 0.953], [3.567, 0.915, 3.273], [8.551, 1.526, 10.448], [8.767, 9.4, 5.424], [0.754, 1.57, 2.534]], "Zn": [[4.821, 2.074, 1.392], [1.714, 1.69, 7.485], [3.51, 10.401, 1.813], [2.536, 5.859, 0.49]]}}, "run_times": ["melt and quench on the learned potential PET-MAD-S 1.6 (with VASP's single points, to correct its pressure), 6 runs (98 to 103 atoms): 2,765 to 3,680 s each on 16 vCPUs (AMD EPYC, Intel Xeon).", "r²SCAN+rVV10 relaxation in VASP, 6 runs (98 to 103 atoms): 780 to 6,049 s each on 16 vCPUs (AMD EPYC, Intel Xeon).", "r²SCAN response to a field in VASP, 4 runs (101 to 103 atoms): 1,112 to 3,209 s each on 16 vCPUs (AMD EPYC, Intel Xeon).", "r²SCAN+rVV10 force constants in VASP, 4 runs (101 to 103 atoms): 1,225 to 1,647 s each on 16 vCPUs (AMD EPYC, Intel Xeon).", "r²SCAN+rVV10 elastic constants in VASP, 6 runs (98 to 103 atoms): 2,167 to 3,876 s each on 16 vCPUs (AMD EPYC, Intel Xeon).", "HSE06 levels in VASP, 4 runs (101 to 103 atoms): 163 to 329 s each on 16 vCPUs (AMD EPYC, Intel Xeon).", "r²SCAN optical spectrum in VASP, 4 runs (101 to 103 atoms): 808 to 1,543 s each on 16 vCPUs (AMD EPYC, Intel Xeon)."]}